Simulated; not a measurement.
{"formula": "AgPt2Se4", "space_group": "Fd-3m", "property": "optical response and colour of a metal", "method": {"name": "r²SCAN", "program": "dft", "known_error": "In our tests on 21 metals, its reflectance near 633 nm missed the measured one by 4 percentage points in the median, but by 19 to 28 in copper, TiN and AuAl₂, and in an earlier test by 38 in VN."}, "notes": ["The spectrum is that of independent particles, without local fields or spin–orbit coupling. The free electrons' damping isn't calculated, but taken as 0.1 eV. The transitions between bands are smeared by 0.1 eV, and their lifetimes, which would smooth peaks and dips, are left out.", "A reflectance is a flat surface's at normal incidence, and the colour is that of its mirror reflection in daylight. They and ε are means over polarisations. The film is free-standing and has that mean ε, and the sunlight is AM1.5G. The sphere is far smaller than the wavelength, and a value for a range is a mean over photon energy. The dip is the lowest clear local minimum from 390 to 750 nm, and its place is only rough.", "The lowest plasmon is taken as the first energy at which ε₁ rises through zero with an ε₂ under 2, or under 5 if that zero is sharp. The strongest peak of energy loss can lie far higher. Over 8 eV ε₁ often grazes zero, so the plasmon can be many eV wide, and another zero could have counted. Its energy hasn't been tested against measurement."], "values": {"unscreened_plasma_energy_of_free_electrons_eV": 2.86, "lowest_plasmon_eV": 18.9, "interband_onset_eV": null, "reflectance_percent": {"450 nm": 43, "550 nm": 39, "633 nm": 41, "650 nm": 42}, "permittivity_at_633_nm": {"ε1": 7.3, "ε2": 13}, "dip_in_reflectance": {"wavelength_nm": 560, "reflectance_percent": 38}, "interband_ε2": {"0.5 eV": 26, "0.75 eV": 8.6, "1 eV": 6.6, "1.25 eV": 3.7, "1.5 eV": 7.7, "2 eV": 13, "3 eV": 11, "5 eV": 4.6}, "colour_CIELAB": {"L*": 70, "a*": 1, "b*": -5, "C*": 5}, "sunlight_absorbed_by_an_opaque_piece_percent": 58, "daylight_through_a_10_nm_film_percent": 34, "absorption_of_a_small_sphere_in_water_um2_per_um3": {"400 to 700 nm": 14, "700 to 1350 nm": 6.6}, "mean_interband_ε2_from_800_to_2500_nm": 8.5}, "structure": {"origin_choice": 2, "cell": {"a": 10.771}, "sites": [["Ag", "8a", 0.125, 0.125, 0.125], ["Pt", "16d", 0.5, 0.5, 0.5], ["Se", "32e", 0.2651, 0.2651, 0.2651]], "relaxed_in": "r²SCAN", "starting_structure": "a calculated one from the Alexandria database"}, "ground_state": {"method": "r²SCAN", "program": "dft", "energy_above_hull_meV_per_atom": 61, "magnetic_order": "none"}, "notes_on_the_results": {"notes": ["The mean ε₁ first rises through zero at 1.06 eV, but with an ε₂ of 5.8 that is too damped to count as a plasmon. The lowest zero that is sharp, or has little loss, is the plasmon at 18.90 eV.", "Up to 8 eV, the mean ε₂ of the transitions between bands has local peaks of 16 at 1.8 eV, 19 at 2.6 eV and 8.4 at 6.4 eV. It is already over 1 at 0.3 eV, the lowest energy that is looked at, so no onset is given. A clear window, in which it stays under 1 just above the plasmon, is looked for only where the plasmon lies under 5 eV.", "Between 0.5 and 5 eV, a small sphere of it in water absorbs with its most prominent peak at 4.23 eV, where its cross-section for each volume is 58 μm² per μm³ and ε is 0.10 + 5.4i. The sphere's plasmon needs ε₁ near −3.5 and a small ε₂."]}, "run_times": {"this_property": ["r²SCAN single point with independent-particle optics (14 atoms, 6×6×6 k-mesh, 230 bands, k·p interpolation between the k-points): 1.8 min on 4 vCPUs (Intel Xeon)."]}}